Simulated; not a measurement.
{"formula": "CaCeY2N4", "space_group": "P2/m", "property": "refractive index and optical absorption", "method": {"name": "r²SCAN by independent particles, moved to HSE06's gap, without excitons, local fields, phonons or spin–orbit coupling", "program": "dft", "known_error": "In our tests on 54 crystals with direct gaps over 1.2 eV, it missed the refractive index measured below the gap by 3% on average, while Abbe numbers were about a quarter too high, and absorption near the edge was often only half the measured."}, "notes": ["r²SCAN misplaces the f levels of Ce, so the transitions from or to them are unreliable.", "The onsets share the error of HSE06's gap. In our three tests on gaps that end in an empty f level, HSE06 without spin–orbit coupling lay 0 to 1.1 eV above the measured optical gap."], "structure": {"cell": {"a": 5.998, "b": 3.515, "c": 6.031, "beta": 108.41}, "sites": [["Ca", "1a", 0, 0, 0], ["Ce", "1e", 0.5, 0.5, 0], ["Y", "1f", 0, 0.5, 0.5], ["Y", "1g", 0.5, 0, 0.5], ["N", "2m", 0.2533, 0, 0.7438], ["N", "2n", 0.2696, 0.5, 0.254]], "relaxed_in": "r²SCAN", "starting_structure": "a calculated one from the Alexandria database"}, "values": {"refractive_index_at_long_wavelengths": 2.89, "electronic_permittivity": 8.37, "refractive_index_at_589_nm": 3.48, "refractive_index_at_589_nm_by_polarisation": {"along b": 3.21, "at 52° from c": 3.24, "at 34° from a": 3.93}, "birefringence_at_long_wavelengths": 0.179, "birefringence_at_589_nm": 0.724, "abbe_number": null, "onset_of_direct_absorption_at_1_per_μm_eV": 1.32, "onset_above_band_gap_eV": 0.06, "onset_of_direct_absorption_at_10_per_μm_eV": 2.0, "direct_absorption_at_589_nm_per_μm": 13, "efficiency_of_an_ideal_solar_cell_0.5_μm_thick_by_direct_absorption_percent": 30.4}, "ground_state": {"method": "r²SCAN", "program": "dft", "energy_above_hull_meV_per_atom": 32, "magnetic_order": "none"}, "notes_on_the_results": {"notes": ["Every transition is moved up by 0.43 eV, which makes the least direct gap 1.26 eV, as in HSE06. That is also its band gap.", "The transition across r²SCAN's least direct gap, at Γ, is weak: its Kane energy 2|p|²/m is 0.63 eV, as a mean over polarisations. That is summed over the 2 transitions within about 0.03 eV of the lowest. No transition at that point up to 3.0 eV higher has a mean Kane energy of 1 eV.", "Some polarisation reaches 1 per μm at 1.28 eV, and at 1.91 eV all of them do, a spread of 0.63 eV. The first polarisation lies along b and the last at 25° from a, 90° apart.", "Up to 8 eV, the mean ε₂, smoothed by 0.1 eV, has a peak of 8.5 at 2.9 eV.", "Light of 589 nm lies above the direct gap, so the index there is the real part of a complex one, which we haven't tested and which can change fast with the wavelength. The mean index doesn't rise from 656 nm to 486, where it is 3.45 and 3.30, so it has no Abbe number.", "Sunlight (AM1.5G) offers 36.9 mA/cm² above the band gap of 1.26 eV, of which a film 500 nm thick on a mirror, with no reflection at its front, absorbs 34.1. With only the radiative loss of a perfect absorber with that gap, a film's efficiency would be 30.4%.", "The remaining notes are on the crystal's structure and ground state.", "At its size, the gap in r²SCAN is typically 20 to 40% too narrow, by our tests, and can be under half the real one."]}, "run_times": {"this_property": ["HSE06 single point with band energies (8 atoms, 128 k-points, bands at 3 k-points): 35 s on 16 vCPUs (AMD EPYC).", "HSE06 single point (8 atoms, 128 k-points): 46 s on 16 vCPUs (Intel Xeon).", "r²SCAN single point with independent-particle optics (8 atoms, 250 k-points, 85 bands, k·p interpolation between the k-points): 57 s on 4 vCPUs (Intel Xeon).", "r²SCAN single point with independent-particle optics (8 atoms, 250 k-points, 1 k-point for the optics, 39 empty bands): 48 s on 4 vCPUs (Intel Xeon).", "Together these used 29 vCPU-minutes."]}}